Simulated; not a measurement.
{"formula": "La3Al4", "space_group": "Immm", "property": "Bader charges", "method": {"name": "r²SCAN, with Bader's analysis of the density", "program": "our DFT code", "known_error": "In our tests on over 100 crystals, our DFT code's and VASP's mean charges of an element differed by 0.01 e in the median, and by about 0.3 e at most, in perchlorates, where our DFT code's match a calculation with all the electrons."}, "notes": ["Sites are numbered by element in the order of the structure's list, and are given only where an element's atoms differ by 0.05 e or more.", "A Bader charge is not an oxidation state: in a salt it's usually smaller, and in an alloy it also counts how the atoms share the space.", "Our own script averages the atoms' charges, and gives any maximum of the density on a bond between two like atoms of a non-metal or metalloid to those atoms.", "Electrons between the atoms, as in an electride, count as an atom's unless the density has a maximum there."], "structure": {"cell": {"a": 4.392, "b": 4.573, "c": 19.651}, "sites": [["La", "2a", 0, 0, 0], ["La", "4j", 0.5, 0, 0.1847], ["Al", "4i", 0, 0, 0.4346], ["Al", "4j", 0.5, 0, 0.3625]], "relaxed_in": "r²SCAN", "starting_structure": "a calculated one from the Alexandria database"}, "values": {"mean_charges_e": {"La": 1.26, "Al": -0.95}, "charges_of_unlike_sites_e": {"La1": 1.4, "La2": 1.2, "Al1": -0.87, "Al2": -1.03}, "mean_basin_volumes_Å3": {"La": 27.4, "Al": 28.8}}, "ground_state": {"method": "r²SCAN", "program": "our DFT code", "energy_above_hull_meV_per_atom": 49, "magnetic_order": "none"}, "run_times": {"this_property": ["Our DFT code, r²SCAN single point with Bader charges (7 atoms, 512 k-points): 25 s on 4 vCPUs (AMD EPYC)."]}}